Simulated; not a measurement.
{"formula": "CaSc3Zr2N6", "space_group": "C2/m", "property": "Bader charges", "method": {"name": "r²SCAN, with Bader's analysis of the density", "program": "our DFT code", "known_error": "In our tests on over 100 crystals, our DFT code's and VASP's mean charges of an element differed by 0.01 e in the median, and by about 0.3 e at most, in perchlorates, where our DFT code's match a calculation with all the electrons."}, "notes": ["A Bader charge is not an oxidation state: in a salt it's usually smaller, and in an alloy it also counts how the atoms share the space.", "Our own script averages the atoms' charges, and gives any maximum of the density on a bond between two like atoms of a non-metal or metalloid to those atoms.", "Electrons between the atoms, as in an electride, count as an atom's unless the density has a maximum there."], "structure": {"cell": {"a": 14.072, "b": 3.238, "c": 6.508, "beta": 102.97}, "sites": [["Ca", "2a", 0, 0, 0], ["Sc", "2c", 0, 0, 0.5], ["Sc", "4i", 0.3344, 0, 0.1662], ["Zr", "4i", 0.3359, 0, 0.6682], ["N", "4i", 0.1678, 0, 0.5824], ["N", "4i", 0.1732, 0, 0.0918], ["N", "4i", 0.4957, 0, 0.7298]], "relaxed_in": "r²SCAN", "starting_structure": "a calculated one from the Alexandria database"}, "values": {"mean_charges_e": {"Ca": 1.38, "Sc": 1.85, "Zr": 2.2, "N": -1.89}, "mean_basin_volumes_Å3": {"Ca": 10.5, "Sc": 9.0, "Zr": 11.1, "N": 14.1}}, "ground_state": {"method": "r²SCAN", "program": "our DFT code", "energy_above_hull_meV_per_atom": 52, "magnetic_order": "none"}, "run_times": {"this_property": ["Our DFT code, r²SCAN single point with Bader charges (12 atoms, 648 k-points): 16 s on 16 vCPUs (AMD EPYC)."]}}